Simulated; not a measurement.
{"formula": "Ti2Mn2Ir2AlSi", "space_group": "P-4m2", "property": "Bader charges", "method": {"name": "r²SCAN, with Bader's analysis of the density", "program": "our DFT code", "known_error": "In our tests on over 100 crystals, our DFT code's and VASP's mean charges of an element differed by 0.01 e in the median, and by about 0.3 e at most, in perchlorates, where our DFT code's match a calculation with all the electrons."}, "notes": ["Sites are numbered by element in the order of the structure's list, and are given only where an element's atoms differ by 0.05 e or more.", "A range is over the atoms of one site, which the magnetic order or its distortion makes unlike.", "A Bader charge is not an oxidation state: in a salt it's usually smaller, and in an alloy it also counts how the atoms share the space.", "Our own script averages the atoms' charges, and gives any maximum of the density on a bond between two like atoms of a non-metal or metalloid to those atoms.", "Electrons between the atoms, as in an electride, count as an atom's unless the density has a maximum there.", "The values leave out spin–orbit coupling.", "The remaining notes are on the crystal's structure and ground state.", "r²SCAN can give a metal moments that are too large, or that the real one lacks, and can choose the wrong order."], "caution": "The crystal's structure or ground state is in some doubt; see the notes after the results.", "structure": {"cell": {"a": 4.196, "c": 5.98}, "sites": [["Ti", "1a", 0, 0, 0], ["Ti", "1c", 0.5, 0.5, 0.5], ["Mn", "2g", 0, 0.5, 0.2554], ["Ir", "2g", 0, 0.5, 0.7463], ["Al", "1b", 0.5, 0.5, 0], ["Si", "1d", 0, 0, 0.5]], "relaxed_in": "r²SCAN", "starting_structure": "a calculated one from the Open Quantum Materials Database"}, "values": {"mean_charges_e": {"Ti": 1.44, "Mn": -0.15, "Ir": -2.43, "Al": 1.98, "Si": 0.3}, "charges_of_unlike_sites_e": {"Mn": {"from": -0.26, "to": 0.12}, "Ir": {"from": -2.53, "to": -2.39}, "Si": {"from": 0.24, "to": 0.37}}, "mean_basin_volumes_Å3": {"Ti": 8.7, "Mn": 12.6, "Ir": 22.8, "Al": 5.3, "Si": 11.8}}, "ground_state": {"method": "r²SCAN", "program": "our DFT code", "energy_above_hull_meV_per_atom": 67, "magnetic_order": "ferromagnetic"}, "notes_on_the_results": {"notes": ["The remaining notes are on the crystal's structure and ground state.", "In its magnetic order, a distortion strains the crystal by up to 0.2% and shifts atoms by up to 0.08 Å, which is averaged out in the structure that is given."]}, "run_times": {"this_property": ["Our DFT code, r²SCAN single point with Bader charges (16 atoms, 432 k-points, spin-polarised): 1.8 min on 16 vCPUs (AMD EPYC)."]}}